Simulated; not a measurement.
{"formula": "Sr2OI2", "space_group": "Ibam", "property": "phonon spectrum", "method": {"name": "harmonic phonons by finite displacements in r²SCAN+rVV10", "program": "The DFT code for the forces and phonopy 4.13 for the interpolation, with our own scripts for the force constants and sums", "known_error": "In our tests of r²SCAN on insulators without moments, the highest optical frequency at Γ, without any longitudinal shift, was typically 1.3% from the measured one (91 crystals) and the entropy at 298 K 1.2% (62), with nine in ten within about 6 and 4%, but one soft polar mode was 30% too low."}, "notes": ["The force constants are from frozen waves at 5 distinct wavevectors, on a superlattice that is at least 12 Å across.", "The LO–TO splitting is from Born charges and ε∞ found by perturbation theory with r²SCAN.", "The sums over the modes are given whether or not the crystal survives to each temperature, and leave out anharmonicity and thermal expansion.", "An instability between the calculated wavevectors could be missed, as could a weak one to a uniform strain.", "The Debye temperature is that of a Debye spectrum with the same mean frequency, and can lie far from the usual one, which rests on the sound waves.", "The dispersion's lines are in the reciprocal axes of the conventional cell, and run from Γ up to the wave that doubles the primitive cell. A point with * is interpolated, which is least sure for the lowest branches, and can make a real mode imaginary. At ζ = 0 the longitudinal modes have their shift for that direction.", "Wavevectors q are in the reciprocal axes of the conventional cell. After ≡ comes the shortest equivalent one.", "The values leave out spin–orbit coupling.", "The remaining notes are on the crystal's structure and ground state.", "The gap in r²SCAN+rVV10 is typically 20 to 30% too narrow, by our tests.", "With spin–orbit coupling a gap in r²SCAN+rVV10 is usually too narrow, so it needn't be nearer the real one than the gap without."], "structure": {"cell": {"a": 7.379, "b": 13.063, "c": 6.485}, "sites": [["Sr", "8j", 0.1719, 0.0902, 0], ["O", "4a", 0, 0, 0.25], ["I", "8j", 0.1513, 0.3493, 0]], "relaxed_in": "r²SCAN+rVV10", "starting_structure": "a measured one from the Crystallography Open Database"}, "values": {"has_imaginary_modes": false, "highest_frequency_cm-1": 463, "optical_frequencies_at_gamma_cm-1": [50, 56, 59, 66, 67, 68, 69, 72, 81, 83, 85, 88, 90, 108, 109, 110, 112, 124, 162, 170, 197, 286, 314, 353, 362, 377, 456], "frequencies_at_zone_boundary_cm-1": {"q = (0, 0, 1) ≡ (0, 1, 0)": [18, 25, 29, 43, 50, 51, 53, 65, 72, 81, 82, 86, 91, 91, 91, 96, 106, 108, 108, 111, 118, 157, 168, 200, 287, 314, 353, 389, 404, 463], "q = (1/2, 1/2, 0)": [29, 29, 42, 43, 49, 50, 51, 60, 67, 70, 77, 87, 91, 92, 96, 102, 106, 106, 107, 111, 124, 169, 173, 203, 286, 314, 353, 356, 418, 456], "q = (0, 1/2, 1/2)": [39, 39, 42, 42, 56, 56, 63, 63, 67, 67, 80, 80, 88, 88, 99, 99, 101, 101, 113, 113, 138, 138, 190, 190, 310, 310, 362, 362, 432, 432], "q = (1/2, 0, 1/2)": [41, 41, 42, 42, 48, 48, 65, 65, 72, 72, 77, 77, 88, 88, 94, 94, 106, 106, 113, 113, 141, 141, 198, 198, 309, 309, 364, 364, 423, 423]}, "dispersion_cm-1": {"(ζ, 0, 0)": {"ζ = 0": [0, 0, 0, 56, 58, 59, 66, 67, 68, 69, 72, 81, 85, 88, 90, 106, 108, 109, 110, 112, 124, 162, 170, 197, 286, 314, 353, 362, 433, 456], "ζ = 1/2*": [27, 33, 39, 41, 50, 51, 51, 56, 63, 75, 81, 87, 89, 92, 96, 103, 107, 107, 108, 111, 121, 169, 172, 203, 286, 314, 353, 359, 417, 456], "ζ = 1": [18, 25, 29, 43, 50, 51, 53, 65, 72, 81, 82, 86, 91, 91, 91, 96, 106, 108, 108, 111, 118, 157, 168, 200, 287, 314, 353, 389, 404, 463]}, "(0, ζ, 0)": {"ζ = 0": [0, 0, 0, 50, 56, 59, 67, 68, 68, 69, 72, 81, 83, 85, 88, 90, 108, 109, 110, 124, 136, 162, 170, 197, 286, 314, 353, 377, 407, 456], "ζ = 1/2*": [14, 16, 39, 41, 49, 56, 60, 61, 70, 74, 82, 82, 83, 90, 90, 91, 106, 108, 110, 122, 127, 159, 169, 199, 286, 314, 353, 383, 406, 460], "ζ = 1": [18, 25, 29, 43, 50, 51, 53, 65, 72, 81, 82, 86, 91, 91, 91, 96, 106, 108, 108, 111, 118, 157, 168, 200, 287, 314, 353, 389, 404, 463]}, "(0, 0, ζ)": {"ζ = 0": [0, 0, 0, 50, 56, 59, 66, 68, 69, 72, 81, 83, 85, 88, 89, 90, 108, 109, 110, 112, 124, 162, 170, 197, 286, 314, 362, 377, 424, 456], "ζ = 1/2*": [28, 39, 46, 46, 52, 56, 56, 65, 71, 79, 80, 84, 85, 88, 90, 92, 102, 106, 110, 118, 131, 143, 189, 192, 307, 313, 363, 363, 423, 442], "ζ = 1": [18, 25, 29, 43, 50, 51, 53, 65, 72, 81, 82, 86, 91, 91, 91, 96, 106, 108, 108, 111, 118, 157, 168, 200, 287, 314, 353, 389, 404, 463]}}, "density_of_states": {"bin_width_cm-1": 25, "percent_of_modes": [2, 14, 16, 22, 12, 6, 2, 5, 1, 0, 0, 2, 4, 0, 5, 2, 2, 2, 2]}, "mean_frequency_cm-1": 145, "mean_frequency_by_element_cm-1": {"Sr": 119, "O": 349, "I": 68}, "debye_temperature_of_the_mean_frequency_K": 277, "widest_gap_cm-1": 83, "branch_groups": [{"branches": 24, "range_cm-1": [0, 203], "kinetic_energy_percent": {"I": 50, "Sr": 49}}, {"branches": 2, "range_cm-1": [286, 319], "kinetic_energy_percent": {"O": 96}}, {"branches": 4, "range_cm-1": [353, 463], "kinetic_energy_percent": {"O": 93}}], "zero_point_energy_meV_per_atom": 26.9, "vibrational_free_energy_meV_per_atom": {"50 K": 25, "100 K": 18, "200 K": -10, "298 K": -48, "600 K": -210, "1000 K": -483}, "vibrational_entropy_J_per_K_mol_atoms": {"50 K": 8.6, "100 K": 19.2, "200 K": 33.1, "298 K": 42.2, "600 K": 59.1, "1000 K": 71.7}, "isochoric_heat_capacity_J_per_K_mol_atoms": {"50 K": 12.2, "100 K": 17.9, "200 K": 22.0, "298 K": 23.4, "600 K": 24.5, "1000 K": 24.8}, "isochoric_specific_heat_at_298_K_J_per_g_K": 0.263, "mean_on_site_force_constant_N_per_m": {"Sr": 94, "O": 122, "I": 40}, "rms_displacement_along_one_axis_at_298_K_Å": {"Sr": 0.132, "O": 0.124, "I": 0.147}, "rms_displacement_along_one_axis_at_0_K_Å": {"Sr": 0.047, "O": 0.062, "I": 0.048}, "rms_displacement_by_axis_at_298_K_Å": {"Sr": {"a": 0.153, "b": 0.129, "c": 0.112}, "O": {"a": 0.135, "b": 0.131, "c": 0.102}, "I": {"a": 0.163, "b": 0.142, "c": 0.135}}}, "ground_state": {"method": "r²SCAN+rVV10", "program": "dft", "energy_above_hull_meV_per_atom": 0, "magnetic_order": "none"}, "notes_on_the_results": {"notes": ["The optical frequencies at Γ are without the shift of the longitudinal modes, which takes none above the highest.", "The zone's boundary is listed only where a wave doubles the cell. The softest mode there has 60% of its kinetic energy on Sr and 36% on I, and moves the atoms mostly along a. Sr moves furthest."]}, "run_times": {"this_property": ["r²SCAN+rVV10 single point, 11 runs (10 atoms, 4×4×4 k-mesh): 11 to 32 s each on 4 vCPUs (AMD EPYC), summing to 5.1 min.", "r²SCAN+rVV10 single point, 31 runs (20 atoms, 32 k-points): 16 to 23 s each on 16 vCPUs (AMD EPYC), summing to 10 min.", "r²SCAN DFPT permittivity and Born charges with their ground state (10 atoms, 32 k-points, further k-points of its own for the field's response): 10 s on 16 vCPUs (AMD EPYC).", "phonopy, phonon spectrum and thermal properties from given force constants (10 atoms): 3 s on 4 vCPUs (Intel Xeon).", "phonopy, phonon density of states from given force constants (10 atoms): 2 s on 4 vCPUs (Intel Xeon).", "phonopy, phonon dispersion from given force constants (10 atoms): 1 s on 4 vCPUs (Intel Xeon).", "Together these used 3.1 vCPU-hours."]}}